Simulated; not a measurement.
{"formula": "Mg3Al2Si3O12", "space_group": "Ia-3d", "property": "relaxed structure and ground state", "method": {"name": "r²SCAN+D3", "program": "dft", "in_general": "The crystal is relaxed with density functional theory in a plane-wave PAW code, using r²SCAN+D3, with spin. That is r²SCAN, a meta-GGA functional, with the D3(BJ) correction for dispersion forces. DFT starts from a learned potential's guess (PET-MAD or PET-OMat) where that lies near the starting structure, and from the starting structure too where the guess goes far. A few collinear magnetic orders are tried wherever a moment survives, and the relaxation keeps the starting symmetry unless such an order lowers it. All this is at 0 K, for perfectly ordered crystals, without zero-point energy, spin–orbit coupling or a Hubbard U. D3 adds an attraction between pairs of atoms, whose strength goes by their elements and their numbers of neighbours. It is used with Becke–Johnson damping and without its three-body term. D4 has one, but its pair terms differ too, since they depend on charges and have other fitted numbers. In the binding between layers, chains or molecules, that difference outweighed the triples in about half of 38 crystals that we compared. For some elements the pairs' strength can change abruptly with the number of neighbours, which put steps of up to 75 meV per atom in the energies of their measured crystals as we scaled the cells. Such steps turned up with Cr, Mn, Fe, Co, Ni, Ge, Mo, Tc, Ru, Pd, In, Sn, W, Re, Tl and Pb, though seldom with some of them."}, "values": {"volume_Å3_per_atom": 9.28, "density_g_per_cm3": 3.61, "formation_energy_eV_per_atom": -3.159, "band_gap_eV": 6.13, "least_direct_gap_eV": 6.19, "magnetic_order": "none"}, "structure": {"cell": {"a": 11.409}, "sites": [["Mg", "24c", 0.125, 0, 0.25], ["Al", "16a", 0, 0, 0], ["Si", "24d", 0.375, 0, 0.25], ["O", "96h", 0.0329, 0.5511, 0.3468]], "relaxed_in": "r²SCAN+D3", "starting_structure": "a measured one from the Crystallography Open Database", "before_relaxation": {"space_group": "Ia-3d", "cell": {"a": 11.454}, "sites": [["Mg", "24c", 0.125, 0, 0.25], ["Al", "16a", 0, 0, 0], ["Si", "24d", 0.375, 0, 0.25], ["O", "96h", 0.0329, 0.5503, 0.3467]]}}, "measured": ["Measured at 300 K: a = 11.454 Å (Pavese et al., American Mineralogist 80, 457, 1995; COD 9001685). The relaxed volume is 1.2% smaller. In the measured cell, the relaxed fractional coordinates put every atom within 0.01 Å of its measured place."], "notes_on_the_results": {"notes": ["Relaxed Mg₃Al₂Si₃O₁₂: space group Ia-3d, 80 atoms in the primitive cell, 9.28 Å³ per atom, 3.61 g/cm³", "Neighbours: Mg has 8 O (4 at 2.19 and 4 at 2.32 Å). Al has 6 O at 1.88 Å [AlO₆ octahedron]. Si has 4 O at 1.63 Å [SiO₄ tetrahedron, angles 100 to 115°]. O has 1 Si at 1.63 Å, 1 Al at 1.88 Å (Si–O–Al 130°) and 2 Mg at 2.19 and 2.32 Å. The shortest Mg–Si distance is 2.85 Å, Mg–Al 3.19 Å, Al–Si 3.19 Å, Mg–Mg 3.49 Å and Si–Si 3.49 Å.", "Formation energy: −3.159 eV per atom, from hcp Mg (space group P6_3/mmc), fcc Al (space group Fm-3m), Si (space group Fd-3m) and O₂ molecules.", "Magnetism: no moments survive from a start with parallel spins.", "Band gap (r²SCAN+D3): 6.13 eV, indirect, from H to Γ. The least direct gap is 6.19 eV, at Γ."]}, "run_times": {"this_calculation": ["The learned potential PET-MAD, first guess at the structure, which DFT may not use (80 atoms): 13 s on 4 vCPUs (Intel Xeon).", "r²SCAN+D3 single point, 2 runs (80 atoms): 21 s (4×4×4 k-mesh) and 40 s (3×3×3 k-mesh, spin-polarised) on 16 vCPUs.", "r²SCAN+D3 relaxation (80 atoms, 3×3×3 k-mesh, 5 steps): 9 s on 16 vCPUs (AMD EPYC).", "r²SCAN+D3 single point with band energies, 3 runs (80 atoms, 3×3×3 k-mesh): from 11 s (bands at 11 k-points) to 20 s (bands at 22 k-points) on 16 vCPUs (AMD EPYC), summing to 50 s.", "s-dftd3, D3 dispersion energies at several volumes (80 atoms): 1 s on 4 vCPUs (AMD EPYC).", "Together these used 33 vCPU-minutes."]}}